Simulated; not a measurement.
{"subject": "A step of wet etching: the Si–N bond of Si(OH)₃–NHSiH₃, attacked in water by OH⁻, with 3 further water molecules", "context": "The cluster is a free molecule that stands for one site of silicon nitride, with no lattice to hold it. The etchant is met in TMAH, KOH and ammonia baths. Clusters and etchants are crossed systematically, so this needn't be a workable etch, and one step's rate isn't a film's etch rate.", "cluster_smiles": "O[Si:1](O)(O)[NH:2][SiH3]", "etchant_smiles": "[OH-:3]", "numbered_atoms": "1 is the centre, 2 leaves it, and 3 or an atom like it attacks. Protons on N, O, S and halogens are free to move, so the names are of the starting forms.", "total_charge": -1, "method": {"search": "A learned potential (OrbMol-v2), with a correction for the solvent that we fitted to DFT, searched at random for the complexes, intermediates and saddles, with protons passing directly or by way of the other molecules. It kept only paths on which the named etchant breaks the named bond, though a water may bind the centre too, and which leave the cluster's other bonds whole. So an attack by another of the molecules, on another bond or on a capping group may be faster. Most of that search ran on a quicker network that we taught to copy the potential, which then refined the lowest. All structures are closed shells, so no path by way of radicals, or of the solid's own electrons and holes, was searched.", "structures_and_vibrations": "B3LYP-D4 in PySCF, in a C-PCM continuum of water with SMD's radii (but at least 2 Å for metals), then converged the lowest candidates, followed each saddle downhill to both its ends by relaxations in short steps, and gave the vibrations, by differences of its forces. Its basis is def2-SVP on H to F, and def2-TZVP on heavier atoms without the main groups' f functions, with diffuse functions on N, chalcogens and halogens. Every structure, vibration and energy here is from DFT or beyond. ", "energies": "Final energies are single points by PySCF, in the def2-TZVPD basis with density fitting, in SMD's continuum of water at 25 °C, with SMD18's radii for Br and I and at least 2 Å for each metal. Elements past Kr have def2's scalar-relativistic core potentials, and there is no other relativity, no spin–orbit coupling and no counterpoise correction. The second continuum is C-PCM, with 1.2 times the van der Waals radii (1.32 Å for H, and at least 2.4 Å for metals) and no surface tensions. The values in a vacuum are on the same structures. There most ions with two or more negative charges don't bind their last electrons, which only the basis holds in. CCSD(T) is a composite estimate of its basis limit in a vacuum, with ωB97M-V's solvation energy added: Hartree–Fock in quadruple zeta, MP2's correlation extrapolated from triple and quadruple zeta (both by PySCF), and Psi4's DLPNO-CCSD(T) less its local MP2 in triple zeta, with its normal cut-offs, but for a tight one on pairs and looser ones on triples. The bases are jun-cc-pV(n+d)Z for H, B to F and Al to Cl, cc-pwCVnZ for the d block, and aug-cc-pwCVnZ less its highest diffuse shell for the heavier p block, with core potentials from Cu on. The d block's outer cores and the heavier p block's d shells are correlated, and other cores are frozen. On 14 small reactions of ours, the local approximation was 0.014 eV (0.6% of their mean size) from canonical CCSD(T) on average, and at most 0.04 eV (3%), and bound every complex a little too weakly.", "charges_and_bond_orders": "Charges, Wiberg's bond orders (both in intrinsic atomic orbitals) and frontier levels are ωB97M-V's in SMD. Atoms are numbered by their lines in that point's own structure, and angles are in degrees.", "free_energies": "A free energy adds to each method's energy the zero-point and thermal terms of a rigid rotor and harmonic oscillator, with Grimme's free-rotor entropy for soft modes, at 1 mol/L. Each state is the lowest arrangement that was found for it, with no symmetry number or entropy of conformers, so values are for one bond. Changes of conformer and of hydrogen bonds, the moves of protons away from an intermediate's centre or within the reactants' and products' complexes, and a metal's uptake of water are all taken to be fast.", "barriers_and_rates": "The barrier is the largest rise in free energy along the path, from the separate reactants, their complex, or any intermediate that is reached before that rise's top. B3LYP-D4, with estimated thermal terms, judges which minima off the path are so reached. But where such a minimum seemed deep enough to raise the barrier, and its way in lay within about 30 kJ/mol of that top, ωB97M-V at 25 °C settles it for all methods. Every method's barrier is along the path that is lowest by ωB97M-V, which needn't be its own lowest. Rates are Eyring's, with no tunnelling or recrossing. The continuum is that of pure water at 25 °C at every temperature, which is a rough stand-in for a hot or concentrated bath, and its own entropy is counted in the energy. Bringing molecules together costs a gas's entropy here, so a barrier from the separate reactants probably grows too fast with temperature, by roughly 15 kJ/mol in 100 K, and these rates give no reliable activation energy."}, "known_errors": "These calculations missed their check against measurements, in every method. On 31 measured rates of molecules in water, ωB97M-V's barriers are 13 kJ/mol (17%) off on average, which is over a hundredfold in rate. It orders 49 of 53 clearly different pairs of molecules' rates rightly, but its differences are about as far off as the measured ones are large. Against 19 etch rates of Si, Ge and their compounds, each taken as one site's barrier, it's 27 kJ/mol (30%) off, and orders only 16 of 21 clear pairs rightly, so it doesn't predict selectivities. Its 22 activation energies are 30 kJ/mol (51%) too low on average. No molecule tested an oxidation, fluoride's attack on Si, or any bond of Si or Ge but Si–O, and nothing tested HfO₂, ZrO₂, a low-k film or any III–V compound but AlN. For Si–N bonds, ωB97M-V's barriers are 38 kJ/mol (40%) too low on average against six etch rates of silicon nitride, and they wrongly make it faster than silica in dilute HF. Water's own path also runs in such a bath, so a barrier above water's doesn't mean that this etchant slows the step. In our own tests, three new searches in place of the one, with an earlier and less thorough way of following them up, moved 102 barriers by 4 kJ/mol (6%) on average, 13 of them by over 10, and by at most 26. Converging and vibrating the structures again in a triple-zeta basis on every atom moved 21 smaller cases' barriers by 1.2 kJ/mol (1.4%) on average, and by at most 4. The forces leave out the grid's response. Adding it, on a finer grid, moved 34 structures' free energies by 0.3 kJ/mol on average (0.4% of a typical barrier), and by at most 3.", "separate_reactants": {"about": "The zero of every level is the cluster alone at 1 mol/L, and the etchant together with its waters at 1 mol/L, each in the continuum.", "cluster": {"centre": "Si2", "centre's_charge": 1.91, "centre's_neighbours": [{"atoms": "Si2–N5", "group": "NH(Si), which leaves", "length_ang": 1.702, "bond_order": 0.78, "charge": -1.22, "hydrogen_bonds_accepted": 0}, {"atoms": "Si2–O1", "group": "OH", "length_ang": 1.643, "bond_order": 0.74, "charge": -0.91, "hydrogen_bonds_accepted": 0, "angle_from_the_leaving_atom": 114}, {"atoms": "Si2–O3", "group": "OH", "length_ang": 1.643, "bond_order": 0.74, "charge": -0.91, "hydrogen_bonds_accepted": 0, "angle_from_the_leaving_atom": 103}, {"atoms": "Si2–O4", "group": "OH", "length_ang": 1.643, "bond_order": 0.74, "charge": -0.91, "hydrogen_bonds_accepted": 0, "angle_from_the_leaving_atom": 115}], "highest_filled_eV": -9.897, "lowest_empty_eV": 0.642}, "etchant_with_its_waters": {"molecules": "OH⁻ + 3 H₂O", "highest_filled_eV": -9.85}}, "mechanism": "associative: the centre takes a new group, and the bond breaks afterwards", "lowest_path_found": [{"point": "the reactants' complex", "molecules": "Si₂H₆NO₃⁻ + 4 H₂O", "free_energy_at_25_C_kJ_per_mol": {"ωB97M-V": -10.8, "PBE0-D3(BJ)": -14.0, "r²SCAN-D4": -16.8, "LC-ωPBE-D3(BJ)": -6.1, "CCSD(T)": -10.1, "ωB97M-V in C-PCM": -13.4}, "energy_without_thermal_terms_by_ωB97M-V_kJ_per_mol": -85.7, "centre": "Si2", "centre's_charge": 1.84, "centre's_neighbours": [{"atoms": "Si2–N5", "group": "NH(Si), which leaves", "length_ang": 1.737, "bond_order": 0.7, "charge": -1.22, "hydrogen_bonds_accepted": 0}, {"atoms": "Si2–O1", "group": "O", "length_ang": 1.597, "bond_order": 0.91, "charge": -1.09, "hydrogen_bonds_accepted": 2, "angle_from_the_leaving_atom": 108}, {"atoms": "Si2–O3", "group": "OH", "length_ang": 1.659, "bond_order": 0.72, "charge": -0.95, "hydrogen_bonds_accepted": 0, "angle_from_the_leaving_atom": 110}, {"atoms": "Si2–O4", "group": "OH", "length_ang": 1.66, "bond_order": 0.72, "charge": -0.95, "hydrogen_bonds_accepted": 0, "angle_from_the_leaving_atom": 110}]}, {"point": "saddle 1", "what": "Between the two ends of its descents, Si2–O8 forms.", "unstable_mode_per_cm": "160i", "that_mode_mostly_changes": ["Si2–O8"], "free_energy_at_25_C_kJ_per_mol": {"ωB97M-V": 35.6, "PBE0-D3(BJ)": 41.3, "r²SCAN-D4": 33.4, "LC-ωPBE-D3(BJ)": 43.1, "CCSD(T)": 40.7, "ωB97M-V in C-PCM": 33.9}, "energy_without_thermal_terms_by_ωB97M-V_kJ_per_mol": -36.6, "centre": "Si2", "centre's_charge": 1.86, "centre's_neighbours": [{"atoms": "Si2–N5", "group": "NH(Si), which leaves", "length_ang": 1.714, "bond_order": 0.76, "charge": -1.2, "hydrogen_bonds_accepted": 0}, {"atoms": "Si2–O1", "group": "OH", "length_ang": 1.662, "bond_order": 0.72, "charge": -0.92, "hydrogen_bonds_accepted": 0, "angle_from_the_leaving_atom": 119}, {"atoms": "Si2–O3", "group": "OH", "length_ang": 1.674, "bond_order": 0.67, "charge": -0.93, "hydrogen_bonds_accepted": 0, "angle_from_the_leaving_atom": 98}, {"atoms": "Si2–O4", "group": "OH", "length_ang": 1.662, "bond_order": 0.72, "charge": -0.92, "hydrogen_bonds_accepted": 0, "angle_from_the_leaving_atom": 118}, {"atoms": "Si2–O8", "group": "OH", "length_ang": 2.453, "bond_order": 0.18, "charge": -0.91, "hydrogen_bonds_accepted": 2, "angle_from_the_leaving_atom": 81}]}, {"point": "intermediate 1", "what": "an adduct", "molecules": "Si₂H₈NO₄⁻ + 3 H₂O", "free_energy_at_25_C_kJ_per_mol": {"ωB97M-V": 10.3, "PBE0-D3(BJ)": 17.5, "r²SCAN-D4": 11.7, "LC-ωPBE-D3(BJ)": 17.1, "CCSD(T)": 11.1, "ωB97M-V in C-PCM": 4.6}, "energy_without_thermal_terms_by_ωB97M-V_kJ_per_mol": -71.1, "centre": "Si2", "centre's_charge": 1.82, "centre's_neighbours": [{"atoms": "Si2–N5", "group": "NH(Si), which leaves", "length_ang": 1.743, "bond_order": 0.72, "charge": -1.19, "hydrogen_bonds_accepted": 0}, {"atoms": "Si2–O1", "group": "OH", "length_ang": 1.706, "bond_order": 0.65, "charge": -0.9, "hydrogen_bonds_accepted": 1, "angle_from_the_leaving_atom": 120}, {"atoms": "Si2–O3", "group": "OH", "length_ang": 1.702, "bond_order": 0.68, "charge": -0.93, "hydrogen_bonds_accepted": 0, "angle_from_the_leaving_atom": 122}, {"atoms": "Si2–O4", "group": "OH", "length_ang": 1.789, "bond_order": 0.54, "charge": -0.91, "hydrogen_bonds_accepted": 1, "angle_from_the_leaving_atom": 90}, {"atoms": "Si2–O9", "group": "OH", "length_ang": 1.801, "bond_order": 0.51, "charge": -0.89, "hydrogen_bonds_accepted": 1, "angle_from_the_leaving_atom": 89}]}, {"point": "saddle 2", "what": "Between the two ends of its descents, H14 moves from O9 to N5.", "unstable_mode_per_cm": "1078i", "that_mode_mostly_changes": ["O9–H14", "N5–H14"], "free_energy_at_25_C_kJ_per_mol": {"ωB97M-V": 46.2, "PBE0-D3(BJ)": 45.8, "r²SCAN-D4": 35.6, "LC-ωPBE-D3(BJ)": 49.3, "CCSD(T)": 50.0, "ωB97M-V in C-PCM": 45.4}, "energy_without_thermal_terms_by_ωB97M-V_kJ_per_mol": -33.1, "centre": "Si2", "centre's_charge": 1.83, "centre's_neighbours": [{"atoms": "Si2–N5", "group": "NH₂(Si), which leaves", "length_ang": 1.929, "bond_order": 0.49, "charge": -1.05, "hydrogen_bonds_accepted": 0}, {"atoms": "Si2–O1", "group": "OH", "length_ang": 1.763, "bond_order": 0.58, "charge": -0.97, "hydrogen_bonds_accepted": 0, "angle_from_the_leaving_atom": 174}, {"atoms": "Si2–O3", "group": "OH", "length_ang": 1.704, "bond_order": 0.63, "charge": -0.89, "hydrogen_bonds_accepted": 1, "angle_from_the_leaving_atom": 85}, {"atoms": "Si2–O4", "group": "OH", "length_ang": 1.677, "bond_order": 0.71, "charge": -0.94, "hydrogen_bonds_accepted": 0, "angle_from_the_leaving_atom": 93}, {"atoms": "Si2–O7", "group": "OH", "length_ang": 1.697, "bond_order": 0.67, "charge": -0.93, "hydrogen_bonds_accepted": 0, "angle_from_the_leaving_atom": 88}], "other_changing_bonds": [{"atoms": "N5–H14", "length_ang": 1.285, "bond_order": 0.45}, {"atoms": "O9–H14", "length_ang": 1.242, "bond_order": 0.41}]}, {"point": "intermediate 2", "what": "an adduct", "molecules": "Si₂H₉NO₄ + OH⁻ + 2 H₂O", "free_energy_at_25_C_kJ_per_mol": {"ωB97M-V": 31.2, "PBE0-D3(BJ)": 36.7, "r²SCAN-D4": 27.7, "LC-ωPBE-D3(BJ)": 36.0, "CCSD(T)": 35.8, "ωB97M-V in C-PCM": 32.8}, "energy_without_thermal_terms_by_ωB97M-V_kJ_per_mol": -51.3, "centre": "Si2", "centre's_charge": 1.85, "centre's_neighbours": [{"atoms": "Si2–N5", "group": "NH₂(Si), which leaves", "length_ang": 2.089, "bond_order": 0.35, "charge": -0.94, "hydrogen_bonds_accepted": 0}, {"atoms": "Si2–O1", "group": "OH", "length_ang": 1.653, "bond_order": 0.75, "charge": -0.97, "hydrogen_bonds_accepted": 0, "angle_from_the_leaving_atom": 89}, {"atoms": "Si2–O3", "group": "OH", "length_ang": 1.679, "bond_order": 0.69, "charge": -0.93, "hydrogen_bonds_accepted": 0, "angle_from_the_leaving_atom": 82}, {"atoms": "Si2–O4", "group": "OH", "length_ang": 1.69, "bond_order": 0.65, "charge": -0.89, "hydrogen_bonds_accepted": 1, "angle_from_the_leaving_atom": 84}, {"atoms": "Si2–O7", "group": "OH", "length_ang": 1.728, "bond_order": 0.62, "charge": -0.95, "hydrogen_bonds_accepted": 0, "angle_from_the_leaving_atom": 174}]}, {"point": "saddle 3", "what": "Between the two ends of its descents, Si2–N5 breaks.", "unstable_mode_per_cm": "112i", "that_mode_mostly_changes": ["Si2–N5"], "free_energy_at_25_C_kJ_per_mol": {"ωB97M-V": 32.9, "PBE0-D3(BJ)": 36.9, "r²SCAN-D4": 25.6, "LC-ωPBE-D3(BJ)": 40.3, "CCSD(T)": 39.3, "ωB97M-V in C-PCM": 29.8}, "energy_without_thermal_terms_by_ωB97M-V_kJ_per_mol": -46.8, "centre": "Si2", "centre's_charge": 1.87, "centre's_neighbours": [{"atoms": "Si2–N5", "group": "NH₂(Si), which leaves", "length_ang": 2.301, "bond_order": 0.25, "charge": -0.97, "hydrogen_bonds_accepted": 0}, {"atoms": "Si2–O1", "group": "OH", "length_ang": 1.675, "bond_order": 0.68, "charge": -0.92, "hydrogen_bonds_accepted": 0, "angle_from_the_leaving_atom": 78}, {"atoms": "Si2–O3", "group": "OH", "length_ang": 1.649, "bond_order": 0.74, "charge": -0.95, "hydrogen_bonds_accepted": 0, "angle_from_the_leaving_atom": 87}, {"atoms": "Si2–O4", "group": "OH", "length_ang": 1.706, "bond_order": 0.64, "charge": -0.95, "hydrogen_bonds_accepted": 0, "angle_from_the_leaving_atom": 172}, {"atoms": "Si2–O7", "group": "OH", "length_ang": 1.651, "bond_order": 0.74, "charge": -0.95, "hydrogen_bonds_accepted": 0, "angle_from_the_leaving_atom": 86}]}, {"point": "the products' complex", "molecules": "SiH₃O₄⁻ + SiH₅N + 3 H₂O", "free_energy_at_25_C_kJ_per_mol": {"ωB97M-V": -36.5, "PBE0-D3(BJ)": -37.0, "r²SCAN-D4": -43.3, "LC-ωPBE-D3(BJ)": -30.1, "CCSD(T)": -35.2, "ωB97M-V in C-PCM": -36.7}, "energy_without_thermal_terms_by_ωB97M-V_kJ_per_mol": -107.8, "centre": "Si2", "centre's_charge": 1.87, "centre's_neighbours": [{"atoms": "Si2–N5", "group": "NH₂(Si), which leaves", "length_ang": 3.668, "bond_order": 0, "charge": -1.01, "hydrogen_bonds_accepted": 1}, {"atoms": "Si2–O1", "group": "OH", "length_ang": 1.655, "bond_order": 0.71, "charge": -0.96, "hydrogen_bonds_accepted": 0}, {"atoms": "Si2–O3", "group": "OH", "length_ang": 1.659, "bond_order": 0.71, "charge": -0.96, "hydrogen_bonds_accepted": 0}, {"atoms": "Si2–O4", "group": "OH", "length_ang": 1.668, "bond_order": 0.69, "charge": -0.94, "hydrogen_bonds_accepted": 0}, {"atoms": "Si2–O10", "group": "O", "length_ang": 1.587, "bond_order": 0.95, "charge": -1.1, "hydrogen_bonds_accepted": 2}]}], "barrier": {"at_25_C_kJ_per_mol": {"ωB97M-V": 56.9, "PBE0-D3(BJ)": 59.8, "r²SCAN-D4": 52.4, "LC-ωPBE-D3(BJ)": 55.4, "CCSD(T)": 60.0, "ωB97M-V in C-PCM": 58.8}, "range_over_the_methods_kJ_per_mol": 7.6, "that_range_as_percent_of_ωB97M-V's_barrier": 13, "by_ωB97M-V_it_runs": "from the reactants' complex to saddle 2", "its_parts_by_ωB97M-V_kJ_per_mol": {"energy_in_a_vacuum": 47.2, "the_continuum": 5.5, "zero_point_energy": -3.5, "thermal_enthalpy": -5.4, "minus_T_times_entropy": 13.2}, "the_same_rise_by_the_structures'_B3LYP-D4_kJ_per_mol": 75.8}, "rates": [{"celsius": 25, "barrier_by_ωB97M-V_kJ_per_mol": 56.9, "log10_of_the_rate_per_second_with_1_mol_per_L_of_etchant": {"ωB97M-V": 2.8, "PBE0-D3(BJ)": 2.3, "r²SCAN-D4": 3.6, "LC-ωPBE-D3(BJ)": 3.1, "CCSD(T)": 2.3, "ωB97M-V in C-PCM": 2.5}, "log10_of_the_dilute_rate_constant_from_the_separate_reactants_by_ωB97M-V_L_per_mol_s": 4.7}, {"celsius": 80, "barrier_by_ωB97M-V_kJ_per_mol": 58.8, "log10_of_the_rate_per_second_with_1_mol_per_L_of_etchant": {"ωB97M-V": 4.2, "PBE0-D3(BJ)": 3.7, "r²SCAN-D4": 4.8, "LC-ωPBE-D3(BJ)": 3.7, "CCSD(T)": 3.6, "ωB97M-V in C-PCM": 3.9}}], "another_path": {"mechanism": "associative: the centre takes a new group, and the bond breaks afterwards", "points": ["the reactants' complex", "saddle 1", "intermediate 1", {"point": "saddle 4", "what": "Between the two ends of its descents, Si2–N5 breaks, H13 moves from O4 to O9 and H14 moves from O9 to N5.", "unstable_mode_per_cm": "1007i", "that_mode_mostly_changes": ["O9–H14", "N5–H14"], "free_energy_at_25_C_kJ_per_mol": {"ωB97M-V": 50.4, "PBE0-D3(BJ)": 49.4, "r²SCAN-D4": 39.7, "LC-ωPBE-D3(BJ)": 52.8, "CCSD(T)": 53.4, "ωB97M-V in C-PCM": 50.1}, "energy_without_thermal_terms_by_ωB97M-V_kJ_per_mol": -24.1, "centre": "Si2", "centre's_charge": 1.83, "centre's_neighbours": [{"atoms": "Si2–N5", "group": "NH₂(Si), which leaves", "length_ang": 1.971, "bond_order": 0.46, "charge": -1.05, "hydrogen_bonds_accepted": 0}, {"atoms": "Si2–O1", "group": "OH", "length_ang": 1.747, "bond_order": 0.6, "charge": -0.96, "hydrogen_bonds_accepted": 0, "angle_from_the_leaving_atom": 178}, {"atoms": "Si2–O3", "group": "OH", "length_ang": 1.693, "bond_order": 0.66, "charge": -0.92, "hydrogen_bonds_accepted": 0, "angle_from_the_leaving_atom": 85}, {"atoms": "Si2–O4", "group": "OH", "length_ang": 1.691, "bond_order": 0.68, "charge": -0.92, "hydrogen_bonds_accepted": 1, "angle_from_the_leaving_atom": 90}, {"atoms": "Si2–O7", "group": "OH", "length_ang": 1.688, "bond_order": 0.69, "charge": -0.92, "hydrogen_bonds_accepted": 0, "angle_from_the_leaving_atom": 91}], "other_changing_bonds": [{"atoms": "N5–H14", "length_ang": 1.256, "bond_order": 0.46}, {"atoms": "O9–H14", "length_ang": 1.258, "bond_order": 0.39}]}, "the products' complex"], "barrier_at_25_C_kJ_per_mol": {"ωB97M-V": 61.1, "PBE0-D3(BJ)": 63.5, "r²SCAN-D4": 56.6, "LC-ωPBE-D3(BJ)": 58.9, "CCSD(T)": 63.5, "ωB97M-V in C-PCM": 63.5}}, "net_reaction": {"about": "That bond's reaction with the neutral reagent, between separate molecules in the continuum with no explicit water, each at 1 mol/L but for water, which is pure. Against eight measured equilibria, ωB97M-V's net reactions are 28 kJ/mol (109%) too favourable for the four in which HF replaces a borate's OH, and 6 (47%) off on average for the rest.", "smiles": "O + O[Si](O)(O)N[SiH3] >> N[SiH3] + O[Si](O)(O)O", "free_energy_at_25_C_kJ_per_mol": {"ωB97M-V": -37.4, "PBE0-D3(BJ)": -35.2, "r²SCAN-D4": -40.4, "LC-ωPBE-D3(BJ)": -33.6, "CCSD(T)": -36.3, "ωB97M-V in C-PCM": -41.5}, "energy_without_thermal_terms_by_ωB97M-V_kJ_per_mol": -22.4}, "other_saddles_or_held_points": {"about": "These are the structures' own B3LYP-D4 energies, with no thermal terms, above the reactants' complex. None is on the paths above.", "list": [{"between": ["the products' complex", "an adduct"], "is_a_saddle": true, "energy_kJ_per_mol": 52.4, "changing_bonds_ang": ["Si–N 2.28"]}]}, "starts_in_the_search": 9462, "series": ["Si–NHSiH₃, with NH₂ or OH on the centre, in which what changes is the number of OH groups on the centre", "Si–NHSiH₃, with OH or F on the centre, in which what changes is the number of F groups on the centre", "Si(OH)–NHSiH₃, with OH or NHSiH₃ on the centre, in which what changes is the number of NHSiH₃ groups on the centre", "Si(OH)₃ bound to N, in which what changes is the group that leaves", "Si(OH)₃ bound to SiH₃ through a bridge, in which what changes is the bridge", "Si(OH)₃–NHSiH₃ with each etchant"], "structures_ang": {"the separate cluster": ["O 0.000 -0.064 -2.437", "Si -0.489 0.270 -0.905", "O 0.130 1.678 -0.326", "O -2.114 0.338 -1.137", "N 0.019 -0.865 0.258", "Si 0.918 -0.615 1.723", "H 0.947 -0.204 -2.588", "H -0.049 2.507 -0.793", "H -2.675 0.465 -0.358", "H -0.240 -1.836 0.075", "H 2.266 -0.049 1.460", "H 1.068 -1.937 2.377", "H 0.219 0.311 2.650"], "the reactants' complex": ["O -0.083 1.125 0.081", "Si 1.000 0.198 -0.640", "O 1.175 0.479 -2.265", "O 2.561 0.435 -0.127", "N 0.537 -1.455 -0.373", "Si -0.804 -2.024 0.546", "O -1.319 0.552 -3.481", "O -2.394 1.303 -1.092", "O 0.117 1.319 2.665", "O 2.627 0.258 2.642", "H -0.519 0.691 3.038", "H 0.331 0.492 -2.775", "H 2.681 0.341 0.847", "H 1.128 -2.178 -0.784", "H -2.114 -1.555 0.019", "H -0.796 -3.510 0.502", "H -0.753 -1.607 1.974", "H -1.409 1.284 -4.110", "H -1.804 0.850 -2.666", "H -1.509 1.231 -0.595", "H -0.003 1.247 1.657", "H 1.706 0.613 2.757", "H 2.577 -0.666 2.927", "H -2.933 0.577 -0.746"], "saddle 1": ["O 0.021 -0.210 2.639", "Si 0.560 -0.984 1.271", "O 2.085 -1.471 1.762", "O -0.166 -2.453 0.992", "N 1.027 -0.034 -0.077", "Si 2.614 0.291 -0.671", "O -1.797 -0.818 -2.012", "O -1.652 -0.244 0.511", "O -0.996 1.852 -2.411", "O -1.518 2.338 0.314", "H -0.863 0.164 2.497", "H 2.136 -2.048 2.536", "H -1.070 -2.331 0.662", "H 0.274 0.405 -0.600", "H 3.341 -0.935 -1.097", "H 2.468 1.179 -1.853", "H 3.479 0.981 0.324", "H -1.074 -1.441 -2.179", "H -1.593 1.328 0.447", "H -1.768 -0.643 -1.006", "H -1.139 2.138 -1.481", "H -1.249 0.901 -2.390", "H -2.406 -0.559 1.031", "H -0.714 2.593 0.791"], "intermediate 1": ["O -0.471 -0.149 1.530", "Si -0.751 -0.678 -0.068", "O -2.075 -1.716 -0.328", "O 0.362 -2.052 0.203", "N 0.261 -0.116 -1.371", "Si 0.008 1.318 -2.283", "O -2.145 2.360 1.703", "O 2.202 0.454 2.006", "O -1.854 0.719 -0.346", "O 3.000 -1.592 0.212", "H -0.988 0.632 1.790", "H -1.814 -2.648 -0.337", "H 0.185 -2.524 1.029", "H 1.104 -0.644 -1.584", "H 0.051 2.581 -1.498", "H -1.243 1.338 -3.088", "H 1.134 1.397 -3.262", "H -1.538 3.103 1.569", "H 2.633 -0.213 1.431", "H 1.243 0.268 1.876", "H -2.112 1.843 0.850", "H -2.643 0.489 -0.854", "H 3.426 -2.356 0.627", "H 2.025 -1.816 0.192"], "saddle 2": ["O -2.861 -1.279 0.031", "Si -1.467 -0.201 -0.015", "O -0.894 -1.055 -1.373", "O -1.045 -0.610 1.556", "N 0.094 0.910 -0.246", "Si 0.463 1.469 -1.874", "O -2.411 1.195 -0.213", "O 1.580 -2.325 -0.856", "O 2.198 -0.158 0.659", "O 1.170 0.437 3.001", "H -3.325 -1.266 0.879", "H -1.505 -1.756 -1.646", "H -0.290 -0.167 1.995", "H 1.171 0.363 0.194", "H 1.176 2.771 -1.769", "H -0.737 1.676 -2.718", "H 1.368 0.506 -2.542", "H -3.357 0.991 -0.220", "H 0.706 -1.971 -1.124", "H 1.931 -1.592 -0.287", "H 2.949 0.375 0.359", "H 1.394 -0.238 3.658", "H -0.013 1.724 0.367", "H 1.704 0.203 2.183"], "intermediate 2": ["O -0.913 1.810 -0.617", "Si -0.156 1.573 0.834", "O 1.298 2.315 1.224", "O -0.648 0.215 1.713", "N 1.111 0.207 -0.112", "Si 1.807 -1.109 0.870", "O -1.069 2.740 1.723", "O 0.567 -2.511 -2.395", "O -2.133 -1.484 -0.100", "O -0.875 -0.315 -2.146", "H -0.904 1.038 -1.274", "H 1.168 3.122 1.744", "H -1.233 0.436 2.452", "H 1.855 0.778 -0.526", "H 3.016 -1.621 0.178", "H 2.204 -0.578 2.189", "H 0.818 -2.196 0.991", "H -2.009 2.753 1.500", "H -0.002 -1.679 -2.320", "H 0.230 -3.098 -1.703", "H -1.737 -1.080 -0.926", "H -1.681 -0.998 0.617", "H 0.590 -0.172 -0.920", "H -1.305 -0.147 -2.997"], "saddle 3": ["O 1.488 1.025 2.047", "Si 1.541 -0.252 0.965", "O 0.488 -1.510 1.136", "O 2.894 -0.977 1.710", "N -0.242 0.967 0.171", "Si -1.431 1.430 1.392", "O 2.205 -0.013 -0.526", "O -1.970 -1.671 0.012", "O -1.485 -0.427 -2.152", "O 0.831 0.414 -2.830", "H 2.163 0.949 2.737", "H -0.408 -1.514 0.713", "H 3.195 -1.792 1.287", "H -0.679 0.494 -0.642", "H -1.045 2.740 1.962", "H -2.775 1.558 0.771", "H -1.508 0.413 2.462", "H 1.652 0.174 -1.327", "H -1.840 -1.209 -0.905", "H -2.145 -2.603 -0.183", "H -2.216 0.122 -2.469", "H 1.188 -0.188 -3.499", "H 0.221 1.798 -0.206", "H -0.121 0.071 -2.627"], "the products' complex": ["O -0.054 -2.184 -0.935", "Si 0.001 -0.703 -1.670", "O 1.544 -0.156 -1.394", "O -0.161 -1.024 -3.299", "N -0.335 -1.779 1.820", "Si 0.834 -0.655 2.448", "O 1.855 2.588 -1.519", "O -0.552 2.655 -0.274", "O -2.747 -0.222 0.789", "O -1.133 0.313 -1.221", "H -0.097 -2.127 0.059", "H 1.699 0.815 -1.472", "H 0.527 -1.577 -3.697", "H -0.397 -2.684 2.291", "H 0.691 -0.367 3.903", "H 0.677 0.616 1.704", "H 2.194 -1.209 2.232", "H 2.562 2.896 -0.934", "H -0.424 2.532 0.679", "H 1.012 2.737 -1.013", "H -3.482 -0.746 0.440", "H -2.148 -0.051 -0.004", "H -0.787 1.730 -0.627", "H -1.281 -1.397 1.694"], "saddle 4": ["O -2.731 -1.085 0.488", "Si -1.476 0.104 0.241", "O -0.971 -0.534 -1.243", "O -0.652 -0.393 1.632", "N -0.096 1.473 -0.088", "Si 0.215 1.997 -1.736", "O -2.672 1.292 0.318", "O 2.459 -1.972 -0.079", "O 1.892 0.375 0.970", "O 0.280 -3.049 1.330", "H -2.384 -1.957 0.720", "H -1.512 -1.281 -1.537", "H 0.279 -0.082 1.687", "H 0.962 0.985 0.383", "H 0.870 3.333 -1.680", "H -1.021 2.143 -2.543", "H 1.146 1.062 -2.405", "H -2.380 2.198 0.158", "H 2.275 -1.901 -1.027", "H 2.307 -1.047 0.287", "H 2.542 1.022 1.279", "H -0.151 -2.190 1.527", "H -0.244 2.282 0.524", "H 1.061 -2.778 0.795"]}, "run_times": ["search by a learned potential (OrbMol-v2) plus a model of solvation (24 atoms): 680 s on 32 vCPUs (AMD EPYC).", "convergence of saddles, with the descents to their ends, by B3LYP-D4 in C-PCM water, in PySCF, 6 runs (24 atoms): 271 to 1,004 s each on 8 vCPUs (AMD EPYC, Intel Xeon).", "relaxation of the lowest candidates by B3LYP-D4 in C-PCM water, in PySCF, 4 runs (24 atoms): 365 to 409 s each on 8 vCPUs (AMD EPYC, Intel Xeon).", "vibrations by B3LYP-D4 in C-PCM water, in PySCF, 8 runs (24 atoms): 453 to 744 s each on 16 vCPUs (AMD EPYC).", "search by a learned potential (OrbMol-v2) plus a model of solvation, 2 runs (11 to 13 atoms): 157 to 298 s each on 16 vCPUs (AMD EPYC).", "relaxation of the lowest candidates by B3LYP-D4 in C-PCM water, in PySCF, 5 runs (3 to 13 atoms): 17 to 172 s each on 4 vCPUs (AMD EPYC).", "vibrations by B3LYP-D4 in C-PCM water, in PySCF, 5 runs (3 to 13 atoms): 7 to 272 s each on 4 vCPUs (AMD EPYC).", "search by a learned potential (OrbMol-v2) plus a model of solvation, 3 runs (3 to 9 atoms): 10 to 208 s each on 4 vCPUs (AMD EPYC).", "def2-TZVPD single points in PySCF, in four functionals in SMD water, and in ωB97M-V also in C-PCM and a vacuum, 13 runs (3 to 24 atoms): 18 to 1,047 s each on 4 vCPUs (AMD EPYC, Intel Xeon)."]}